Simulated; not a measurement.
{"formula": "MgGaAlS4", "space_group": "I-4", "property": "piezoelectric response", "method": {"name": "r²SCAN, from the Berry phases and stresses of strained cells, the Born charges and the vibrations at Γ, at 0 K", "program": "dft", "known_error": "In our tests of r²SCAN on three crystals like wurtzite, d₃₃ was 2 to 20% from the measured one, and a soft crystal's coefficients, or those whose electrons' and atoms' parts largely cancel, can be much further off."}, "notes": ["The coefficients are the independent ones of one domain, in Voigt's notation, with x along a and y in the plane of a and b. e is for a held strain, and d for a free crystal. Both change sign in the inverted crystal.", "The remaining notes are on the crystal's structure and ground state.", "The gap in r²SCAN is typically 20 to 30% too narrow, by our tests."], "values": {"largest_longitudinal_e_C_per_m2": 0.25, "largest_longitudinal_d_pC_per_N": 3.9, "largest_shear_d_pC_per_N": 10.2, "size_of_hydrostatic_d_pC_per_N": 0.0, "largest_longitudinal_g_mV_m_per_N": 59.0, "largest_thickness_coupling_k2_percent": 1.1, "largest_shear_thickness_coupling_k2_percent": 2.4, "largest_clamped_film_e31f_C_per_m2": 0.28, "largest_harvesting_figure_GPa": 1.2, "e_C_per_m2": {"e14": -0.18, "e15": -0.05, "e31": -0.06, "e36": -0.27}, "d_pC_per_N": {"d14": -4.9, "d15": -1.3, "d31": -2.3, "d36": -9.1}, "elastic_constants_GPa": {"C11": 64.7, "C12": 29.0, "C13": 38.1, "C33": 62.0, "C44": 37.5, "C66": 31.0, "C16": -2.5}}, "structure": {"cell": {"a": 5.52, "c": 10.179}, "sites": [["Mg", "2a", 0, 0, 0], ["Ga", "2b", 0, 0, 0.5], ["Al", "2c", 0, 0.5, 0.25], ["S", "8g", 0.2314, 0.242, 0.3676]], "relaxed_in": "r²SCAN", "starting_structure": "a calculated one, made by putting other elements into a structure from the Materials Project or the Crystallography Open Database and relaxing it with the learned potential PET-OMat"}, "ground_state": {"method": "r²SCAN", "program": "dft", "energy_above_hull_meV_per_atom": 8, "magnetic_order": "none"}, "notes_on_the_results": {"notes": ["The longitudinal e is largest in size along (x, y, z) = (0.64, 0.50, 0.58), at −0.25 C/m². Of that, +0.52 comes from the electrons with the atoms held, and −0.77 from the atoms' shifts.", "A plate's most nearly longitudinal thickness vibration has a coupling k² of up to 1.1%, with the plate's normal along (x, y, z) = (0.67, 0.49, 0.55). Along it, the static permittivity with the cell held is 7.3, and the stiffness against stretching is 90 GPa. A shear thickness vibration's k² is up to 2.4%, with the normal along (x, y, z) = (0.11, 0.72, 0.69). Its motion is along (x, y, z) = (0.99, −0.11, −0.10), with an e of 0.23 C/m² in size and a stiffness at zero field of 32.9 GPa. The static permittivity along that normal is 7.3.", "In a film that its substrate holds in the plane, the transverse coefficient e₃₁,f, which is the charge on its faces for a stretch in the plane, is up to 0.28 C/m² in size, with the film's normal along c. With that normal, e₃₁,f is −0.28 C/m² for a stretch along (x, y, z) = (0.78, 0.62, 0.00), against +0.28 for one across that. Of the −0.28, +0.47 comes from the electrons with the atoms held, and −0.75 from the atoms' shifts, to which the vibration at 324 cm⁻¹ (36% Mg, 31% S and 27% Ga, by kinetic energy) gives −0.42. The harvesting figure e₃₁,f²/ε is up to 1.2 GPa, with the normal along c, where the film's relative permittivity is 7.4.", "In size, the largest longitudinal d is 3.9 pC/N, along (x, y, z) = (0.67, 0.46, 0.58). The largest voltage coefficient g of a plate with electrodes on its faces, which is d over the free crystal's permittivity, both along its normal, is 59.0 mV m/N, along (x, y, z) = (0.68, 0.47, 0.57). The largest shear coefficient of any cut is 10.2 pC/N in size, with the field along c, and the shear in the plane normal to the field. The crystal isn't polar, so an equal pressure on all sides gives no polarisation."]}, "run_times": {"this_property": ["r²SCAN DFPT Γ-point phonons, permittivity and Born charges with their ground state (7 atoms, 4×4×4 k-mesh, further k-points of its own for the field's response): 18 s on 16 vCPUs (AMD EPYC).", "r²SCAN single point with Berry-phase polarisation, 5 runs (7 atoms, 5×5×5 k-mesh): 10 to 18 s each on 4 vCPUs (AMD EPYC), summing to 69 s.", "Together these used 9.4 vCPU-minutes."]}}